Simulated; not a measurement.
{"formula": "CaZnCoF6", "space_group": "P-31c", "property": "magnetic ordering temperature, exchange couplings and magnons", "method": {"name": "r²SCAN+U (U = 2.3 eV on Co) fit to collinear orders' energies, with a classical Monte Carlo", "program": "The DFT code and UppASD 6.0.2", "known_error": "On oxides and fluorides with a U it was mostly too low, and came within a quarter of the measured ordering temperature for 7 of 9 in our first test but only 1 of 11 in a second, where it gave 0.1 to 2 times the measured one, and it was far too high for a ferromagnetic iodide."}, "notes": ["These values belong to the calculated collinear order, which may well not be the real one, and another order would have others.", "The couplings are from the energies of collinear orders, with the relaxed crystal held. 10 runs were made, in cells of up to 36 atoms. The k-meshes have 24 to 48 points.", "The remaining notes are on the crystal's structure and ground state.", "In our tests on five chlorides and bromides, the gap in r²SCAN with a U was up to 1.5 eV too narrow. We have tested no fluoride, whose gap may be several eV too narrow.", "r²SCAN+U can choose the wrong magnetic order, or give one to a crystal that really has none."], "caution": "The crystal's structure or ground state is in some doubt; see the notes after the results.", "values": {"curie_temperature_K": null}, "structure": {"cell": {"a": 5.285, "c": 9.688}, "sites": [["Ca", "2b", 0, 0, 0], ["Zn", "2c", "1/3", "2/3", 0.25], ["Co", "2d", "2/3", "1/3", 0.25], ["F", "12i", -0.0019, 0.3484, 0.6376]], "relaxed_in": "r²SCAN+U (U = 2.3 eV on Co)", "starting_structure": "a calculated one from the Alexandria database"}, "ground_state": {"method": "r²SCAN+U", "program": "dft", "energy_above_hull_meV_per_atom": 22, "magnetic_order": "ferromagnetic", "kind_of_order_is_decided_in_this_method": false}, "notes_on_the_results": {"notes": ["They are fitted to E = −Σ J e·e over pairs of unit vectors, so a positive J favours parallel spins. There are 3 couplings, out to 7.8 Å, which take in those of longer bonds. The fit misses the energies by 0.00 meV per spin, where those energies span 0.06 meV per spin. The spins are Co 3.0 μB, by the orders' net moments.", "No coupling reaches 0.01 meV, so its spins are as good as free, and there are no values.", "The remaining notes are on the crystal's structure and ground state.", "The magnetic order is undecided, since the lowest states are too close to rank with confidence."]}, "run_times": {"this_property": ["r²SCAN+U single point, 2 runs (18 atoms, 48 k-points, spin-polarised): 13 to 18 s each on 4 vCPUs (AMD EPYC).", "r²SCAN+U single point, 8 runs (36 atoms, spin-polarised): from 13 s (48 k-points) to 29 s (24 k-points) on 16 vCPUs (AMD EPYC), summing to 2.4 min.", "Together these used 41 vCPU-minutes."]}}